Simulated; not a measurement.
{"formula": "CuInZrTe2S", "space_group": "Cmcm", "property": "orbital make-up of the electronic states", "method": {"name": "r²SCAN, with Löwdin's projections of the states", "program": "our DFT code", "known_error": "In our tests on 61 crystals, our DFT code and VASP agreed within 0.05 eV on a centre and 1 point on a share nine times in ten, but another choice of orbitals often changes a share by 10 to 60% of itself, and typically moves a centre by 0.1 eV, or by 0.3 for an early metal's d and 0.7 for a metal's p."}, "notes": ["Our DFT code projects the states on free atoms' orbitals, made orthogonal by Löwdin's method, and our own script averages over energy, so counts and shares are approximate.", "A shell's centre is the mean energy of the middle 80% of its filled states, over all its element's atoms, and its marks are the means around their 10% and 90% points. Its count includes its share of the bonds, so a formally empty shell has one too.", "Energies are from the valence-band top, and states are counted down to −12 eV, or −17 for In 5s, In 5p, Zr 4d, Te 5s, Te 5p and S 3p. A shell may have gaps between its marks, so its centre is a mean and needn't be a level. Weight in a distant band can pull a mark far out, and the centre too.", "The shares of the highest filled and the lowest empty state are means over any states that are degenerate with them. Those within 0.3 eV can differ, since a flatter band nearby can outweigh that state.", "The rest of the states lies in shells that aren't named, such as most elements' outer s, or in no orbital, as between the atoms. Most metals' empty p shells aren't projected on, so their neighbours' counts and shares take in part of that weight.", "These states are calculated without spin–orbit coupling, which would split In 5p and Te 5p, and could mix or swap the make-up of the band edges.", "The remaining notes are on the crystal's structure and ground state.", "r²SCAN puts Cu's and Ag's filled d levels too high, so such a compound's gap is typically 0.6 to 1.1 eV too narrow, and can close."], "structure": {"cell": {"a": 3.958, "b": 15.061, "c": 10.078}, "sites": [["Cu", "4c", 0, 0.4739, 0.25], ["In", "4c", 0, 0.7184, 0.25], ["Zr", "4a", 0, 0, 0], ["Te", "8f", 0, 0.3625, 0.054], ["S", "4c", 0, 0.0551, 0.25]], "relaxed_in": "r²SCAN", "starting_structure": "a calculated one from the Open Quantum Materials Database"}, "values": {"filled_shells": {"Cu 3d": {"electrons_per_atom": 9.7, "centre_eV": -2.84, "lower_mark_eV": -4.2, "upper_mark_eV": -1.5}, "In 5s": {"electrons_per_atom": 1.8, "centre_eV": -3.77, "lower_mark_eV": -6.4, "upper_mark_eV": -1.0}, "In 5p": {"electrons_per_atom": 1.1, "centre_eV": null, "lower_mark_eV": null, "upper_mark_eV": -1.5}, "Zr 4d": {"electrons_per_atom": 2.9, "centre_eV": -3.15, "lower_mark_eV": null, "upper_mark_eV": -1.0}, "Te 5s": {"electrons_per_atom": 1.8, "centre_eV": -11.39, "lower_mark_eV": -11.9, "upper_mark_eV": -8.2}, "Te 5p": {"electrons_per_atom": 4.4, "centre_eV": -2.87, "lower_mark_eV": -5.1, "upper_mark_eV": -0.9}, "S 3p": {"electrons_per_atom": 4.8, "centre_eV": -4.2, "lower_mark_eV": -5.9, "upper_mark_eV": -1.3}}, "shares_within_0.3_eV_of_the_valence_band_top_percent": {"Te 5p": 55, "S 3p": 14, "Cu 3d": 14, "In 5s": 8, "Zr 4d": 5, "In 5p": 1, "the rest": 2}, "shares_within_0.3_eV_of_the_conduction_band_bottom_percent": {"Zr 4d": 71, "Te 5p": 14, "In 5p": 3, "Cu 3d": 2, "In 5s": 2, "S 3p": 1, "Te 5s": 1, "the rest": 5}, "shares_of_the_highest_filled_state_percent": {"Te 5p": 65, "S 3p": 16, "Cu 3d": 16, "In 5p": 2, "the rest": 1}, "shares_of_the_lowest_empty_state_percent": {"Zr 4d": 85, "Te 5p": 6, "In 5p": 4, "Cu 3d": 1, "the rest": 4}}, "ground_state": {"method": "r²SCAN", "program": "our DFT code", "energy_above_hull_meV_per_atom": 96, "magnetic_order": "none"}, "notes_on_the_results": {"notes": ["Part of In 5p lies far down, among the s bands, which pull its lower mark down to −12.2 eV, and can pull its centre too, which comes out at −5.27 eV, so neither is given as a value.", "Part of Zr 4d lies far down, among the s bands, which pull its lower mark down to −8.3 eV, so that isn't given as a value."]}, "run_times": {"this_property": ["Our DFT code, r²SCAN single point with density of states (12 atoms, 324 k-points, 1,350-point k-mesh for the density of states): 53 s on 16 vCPUs (AMD EPYC)."]}}